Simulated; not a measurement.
{"material": "amorphous Ti₉₁Si₉ oxide", "nominal_atomic_percent": {"O": 66.67, "Si": 3.0, "Ti": 30.33}, "how_its_cells_were_made": "The learned potential PET-MAD-S 1.6 cooled 6 melts of about 99 atoms (starting temperature 2600 to 3100 K) at 58 to 69 K/ps, with its pressure corrected to DFT's, to 45% of their starting temperature, and then to 300 K in a few ps. VASP, in r²SCAN+rVV10 without spin, then relaxed each glass's atoms and volume at 0 K. Springs kept the hot anions from pairing. So fast a quench leaves more disorder than a real glass has, and the composition may really crystallise or unmix.", "cell": "Number 4 of 6. One cell's values scatter about the glass's.", "atoms_in_the_cell": {"O": 66, "Si": 3, "Ti": 30}, "structure": {"method": "A learned potential's quench, last relaxed in r²SCAN+rVV10 by our DFT code.", "cubic_cell_side_angstrom": 10.328, "positions_angstrom": {"O": [[0.15, 1.19, 8.99], [8.8, 6.94, 7.1], [3.13, 8.91, 4.84], [2.19, 0.39, 6.75], [7.01, 5.36, 0.35], [1.83, 10.06, 2.69], [7.6, 2.06, 7.56], [0.22, 4.37, 3.65], [6.12, 2.4, 0.76], [2.64, 2.34, 8.46], [8.74, 2.87, 5.01], [0.7, 8.45, 6.31], [0.4, 8.39, 0.56], [8.58, 4.43, 7.82], [2.89, 3.03, 6.12], [7.28, 9.62, 7.3], [8.1, 3.35, 2.26], [0.94, 2.4, 1.83], [2.05, 8.96, 8.71], [8.4, 2.56, 10.04], [8.76, 1.16, 3.08], [7.2, 0.36, 9.87], [5.73, 7.34, 1.91], [0.62, 3.66, 9.23], [2.1, 6.36, 9.74], [3.5, 6.75, 3.27], [2.39, 5.97, 5.49], [9.67, 6.21, 9.49], [9.42, 9.13, 8.59], [6.08, 3.85, 8.62], [7.86, 8.16, 2.9], [4.64, 5.01, 4.84], [3.69, 7.62, 7.39], [1.12, 7.4, 3.41], [8.34, 8.43, 5.21], [4.52, 6.26, 9.78], [5.19, 1.31, 8.26], [9.0, 6.15, 4.57], [0.74, 1.85, 4.26], [7.48, 8.34, 0.51], [5.56, 2.64, 6.05], [9.44, 0.47, 5.94], [7.02, 5.44, 2.94], [9.86, 9.45, 3.56], [4.52, 9.44, 2.72], [1.69, 5.51, 1.68], [4.65, 10.26, 6.43], [6.0, 5.7, 7.03], [6.51, 0.18, 4.8], [2.0, 0.56, 0.21], [2.97, 8.05, 1.04], [0.27, 2.71, 6.8], [4.69, 4.97, 1.85], [6.87, 0.08, 2.09], [3.78, 1.34, 4.37], [5.63, 3.02, 3.32], [7.31, 4.78, 5.32], [3.02, 3.51, 0.32], [4.87, 9.04, 9.99], [5.94, 7.29, 4.83], [6.8, 7.4, 8.68], [9.62, 0.41, 0.93], [2.64, 3.77, 3.55], [3.37, 4.91, 7.73], [0.65, 5.35, 7.29], [9.39, 6.46, 1.92]], "Si": [[9.98, 1.94, 5.53], [1.19, 3.11, 3.26], [9.56, 5.75, 7.94]], "Ti": [[7.64, 9.04, 9.1], [9.56, 7.57, 3.52], [6.37, 0.69, 6.66], [0.24, 0.55, 2.51], [3.22, 5.23, 0.66], [1.72, 2.3, 10.12], [6.11, 5.82, 9.06], [0.7, 9.84, 9.74], [2.74, 8.53, 2.76], [6.47, 2.08, 9.29], [5.28, 6.24, 3.47], [6.26, 3.9, 1.83], [2.43, 8.92, 6.61], [5.74, 9.06, 1.25], [4.56, 10.11, 4.5], [8.57, 4.31, 3.86], [7.94, 9.87, 3.68], [6.85, 3.79, 6.87], [8.02, 1.43, 1.33], [3.54, 1.55, 7.04], [7.58, 6.74, 1.47], [7.46, 6.64, 5.74], [0.57, 6.62, 0.47], [9.37, 9.05, 6.65], [4.34, 3.16, 4.53], [9.48, 2.66, 8.6], [1.99, 5.77, 3.78], [4.0, 5.99, 6.52], [3.4, 7.91, 9.53], [1.79, 3.9, 7.48]]}}, "density": {"method": "The volume that VASP's r²SCAN+rVV10 gave after the learned potential's quench.", "known_error": "It was 4% from the measured density (root mean square) in 45 oxide glasses and dense films.", "g_per_cm3": 3.88}, "thermal_conductivity": {"method": "Calculated by the harmonic theory of Allen and Feldman, in r²SCAN+rVV10 without spin, by our plane-wave PAW DFT code. That relaxed the cell's atoms again at its volume, to 0.003 eV/Å, and found its force constants by perturbation theory, at 500 eV and Γ. They were interpolated to 4×4×4 wavevectors, with the long-ranged forces of the Born charges. A mode's diffusivity sums its couplings to the others by the heat flux, and we gave that sum's delta function a Gaussian's standard deviation of 1.3 meV, which is four spacings of the lower half of the modes. The modes have Bose–Einstein statistics, and the structure is frozen at every temperature. Anharmonicity, the long free paths of sound waves, any electrons' heat and a film's interfaces are left out.", "known_error": "It usually reads low, and it failed its check on films. For about 55 bulk oxide glasses at room temperature, it gave a median 0.8 of the measured value, and 0.65 to 1.1 for eight in ten. About a quarter of those were measured as diffusivities, which we multiplied by our own heat capacities. For 19 oxide and nitride films the median was 0.8 too, but that range was 0.5 to 1.6, and it predicted the changes between one laboratory's films no better than assuming none. In–Zn and In–Ga–Zn oxides read 0.45 to 0.75, and no oxide of Hf or Zr could be checked. Other temperatures are nearly unchecked, and the cold values can be much lower still, as Si₃N₄'s was at 100 K.", "at_300_k_w_per_m_k": 1.19, "along_x_y_and_z_at_300_k_w_per_m_k": [1.17, 1.23, 1.19], "by_temperature_w_per_m_k": {"100 K": 0.514, "150 K": 0.771, "200 K": 0.96, "250 K": 1.1, "300 K": 1.19, "400 K": 1.32, "500 K": 1.39, "600 K": 1.43}}, "dielectric_response": {"method": "Perturbation theory in r²SCAN+rVV10 by our DFT code, on a shifted 2×2×2 mesh, with the ions' part from the harmonic modes at Γ. One soft mode can dominate that part in a cell.", "known_error": "These weren't themselves checked against measurements. In 356 oxide cells both constants were a median 2% above those of a method in VASP, whose static constant erred by about 25% against measured oxides. That one was 1.6 to 1.8 times too high for five of nine films with much La or Zr, and only 0.4 to 0.6 of the four highest measured constants, those of Nb₂O₅, SrTa₂O₆, LaLuO₃ and a bismuth borate.", "electronic_dielectric_constant": 5.45, "static_dielectric_constant": 29.9, "mean_born_charges_e": {"O": -2.61, "Si": 4.05, "Ti": 5.33}}, "run_times": ["r²SCAN+rVV10 relaxation, perturbation theory with a field and Allen–Feldman sums in our DFT code (99 atoms): 456 s on 16 vCPUs (AMD EPYC)."]}